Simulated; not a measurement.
{"reaction": "[Zn(OMe)2]2 → 2 Zn(OMe)2", "what": "Splitting the dimer of dimethoxozinc, in the gas", "ligands": {"OMe": "methoxo"}, "about": "Each species is calculated as one uncharged molecule in vacuum, in its lowest form found, whatever its form in a real solid, liquid or vapour. Molecules are chosen to fill series, and some have never been made.", "series": ["Splitting the dimer of M(OMe)2, in the gas", "Splitting the dimer of Zn(OMe)Z, in the gas", "Splitting the dimer of ZnZ2, in the gas"], "method": {"program": "The DFT code, in Gaussian basis sets, with all electrons and scalar relativity (X2C).", "structures": "Shapes, conformers and spins were searched with the learned potential OrbMol-v2. The lowest few of each spin were then relaxed in PBE0-D3(BJ), which also gave the harmonic vibrations. That used x2c-TZVPPall on C and H, and the energies' basis on other atoms.", "energies": "Single points on those structures, each with a search for lower electronic states, in x2c-TZVPPall (quadruple zeta from K on) with added diffuse functions, and with no counterpoise correction. Open shells are unrestricted, and so is a singlet where that lowers it. Each species has the spin that is lowest in ωB97M-V, which is the main method. ωB97M(2) is a double hybrid.", "CCSD(T)": "On restricted Hartree–Fock orbitals, in x2c-TZVPPall, plus MP2's change on going to x2c-QZVPPall with added diffuse functions. Hf to Hg instead have cc-pwCVTZ-PP and cc-pwCVQZ-PP, with core potentials. The valence is correlated, with any shells just under it, and the rest is frozen. It isn't extrapolated to a complete basis.", "thermal_terms": "An ideal gas at 1 bar, of rigid rotors with PBE0-D3(BJ)'s unscaled harmonic vibrations. The entropy of modes under about 100 cm⁻¹ is damped by Grimme's formula. Only one conformer counts, so entropies and free energies of floppy molecules are rough. All the methods share these terms, and the spin–orbit shift.", "charges_and_bond_orders": "Intrinsic charges and spin populations come from the DFT code's own form of intrinsic atomic orbitals, and bond orders are Wiberg–Mayer indices in similar orbitals.", "spin_orbit_coupling": "Only degenerate radicals' first-order lowering is counted, from their PBE0 orbitals, or for a free atom from the DFT code's built-in PBE atom."}, "check_against_measurements": "This reaction counts as unchecked, as the check had too few cases like it. On 20 measured enthalpies of splitting dimers (halides of Li, Na, K, Al, Ga, In, Sn and Fe, and Al2Me6), ωB97M-V is off by a mean of 5 kJ/mol (3.1%), and passes the marks that were set beforehand.", "check_of_the_search": "Of 139 random reactions that were searched again, with 2.5 times the effort and other random starts, 0 of 263 species and 2 of 32 saddles came out over 4 kJ/mol lower. The largest fall in a barrier was 41 kJ/mol (13%). The reaction enthalpies moved by a mean of 0.1 kJ/mol (0.04%). That leaves out 1 whose repeat hadn't ended.", "products_less_reactants": {"enthalpy_at_298_K_kJ_per_mol": {"ωB97M-V": 168.2, "PBE0-D3(BJ)": 162.1, "r²SCAN-D4": 162.2, "ωB97M(2)": 169.4, "CCSD(T)": 185.7}, "agreement": "The 5 values agree on its sign. They span 24 kJ/mol, or 14% of ωB97M-V's.", "its_parts_kJ_per_mol": {"ωB97M-V electronic energy": 173.5, "spin–orbit shift": 0.0, "PBE0-D3(BJ) zero-point energy": -3.3, "heating to 298 K": -2.0}, "PBE0-D3(BJ)_entropy_at_298_K_J_per_mol_K": 172, "ωB97M-V_Gibbs_energy_at_1_bar_kJ_per_mol": {"298 K": 117, "500 K": 79, "700 K": 41}, "D3(BJ)_dispersion's_part_of_PBE0's_value_kJ_per_mol": 14.1}, "ceilings_on_the_rate": {"method": "A rough ceiling, as no path was searched: the equilibrium constant, times the rate at which the two products would rejoin if every collision of hard spheres 5 Å across did so, and at most kT/h. A barrier to rejoining, a change of spin or the need to line up makes the real rate lower, perhaps by powers of ten. It's the forward rate alone, in the high-pressure limit, so a small molecule at a reactor's pressure can be far slower, and a surface far faster. The rates aren't checked against measurements, and an error of 10 kJ/mol changes one 8-fold at 300 °C. The methods share their entropies, whose error can be tenfold too, and isn't in the spread.", "200 °C": {"log10_of_the_rate_per_s": {"ωB97M-V": 0.1, "PBE0-D3(BJ)": 0.8, "r²SCAN-D4": 0.8, "ωB97M(2)": 0.0, "CCSD(T)": -1.8}, "spread_across_methods_in_powers_of_ten": 2.6, "in_ωB97M-V": {"set_by": "the products' parting", "ΔH_kJ_per_mol": 165, "log10_of_the_prefactor_of_exp(−ΔH/RT)_per_s": 18.4}}, "300 °C": {"log10_of_the_rate_per_s": {"ωB97M-V": 3.4, "PBE0-D3(BJ)": 4.0, "r²SCAN-D4": 4.0, "ωB97M(2)": 3.3, "CCSD(T)": 1.8}, "spread_across_methods_in_powers_of_ten": 2.2, "in_ωB97M-V": {"set_by": "the products' parting", "ΔH_kJ_per_mol": 164, "log10_of_the_prefactor_of_exp(−ΔH/RT)_per_s": 18.3}}, "400 °C": {"log10_of_the_rate_per_s": {"ωB97M-V": 5.7, "PBE0-D3(BJ)": 6.2, "r²SCAN-D4": 6.2, "ωB97M(2)": 5.6, "CCSD(T)": 4.4}, "spread_across_methods_in_powers_of_ten": 1.8, "in_ωB97M-V": {"set_by": "the products' parting", "ΔH_kJ_per_mol": 162, "log10_of_the_prefactor_of_exp(−ΔH/RT)_per_s": 18.3}}}, "species": [{"species": "[Zn(OMe)2]2", "name": "dimethoxozinc dimer", "formula": "C4H12O4Zn2", "spin": "singlet", "starts_relaxed": {"by the learned potential": 56, "by DFT, until clearly higher": 3}, "in_PBE0-D3(BJ)": {"bonds_to_the_centre": [{"ligand": "OMe", "count": 2, "distances_Å": {"Zn–O": 1.784}, "bond_order": 0.46, "relaxed_force_constant_N_per_m": 328, "ligand's_intrinsic_charge_e": -0.73}, {"ligand": "OMe", "count": 2, "binds": "bridging", "distances_Å": {"Zn–O": [1.918, 1.932]}, "sum_of_those_bonds'_orders": 0.47, "ligand's_intrinsic_charge_e": -0.74}], "angles_degrees": {"O–Zn–O": [82, 132, 146]}, "distance_between_the_centres_Å": 2.908, "bond_order_between_the_centres": 0.0, "centre's_charge_e": {"intrinsic": 1.48, "Bader": 1.3}, "dipole_moment_D": 0.08, "highest_filled_level_eV": -7.0, "orbital_gap_eV": 5.94, "zero_point_energy_kJ_per_mol": 437.7, "entropy_at_298_K_J_per_mol_K": 564, "strongest_harmonic_infrared_bands_[cm⁻¹,km/mol]": [[604, 238], [1119, 467], [1133, 452], [2965, 253], [3012, 301]], "atoms_Å": "Zn 0.000 0.000 0.000; C 1.368 -1.699 1.767; O 0.162 -1.097 1.397; H 2.152 -0.972 2.021; H 1.198 -2.315 2.658; H 1.773 -2.362 0.989; C 2.260 0.905 -1.808; O 0.897 0.856 -1.463; H 2.379 1.243 -2.841; H 2.809 1.595 -1.158; H 2.716 -0.085 -1.720; Zn -0.606 1.852 -2.159; C -1.993 3.594 -3.861; O -0.775 3.004 -3.511; H -2.437 4.182 -3.045; H -1.825 4.281 -4.699; H -2.746 2.863 -4.188; C -2.853 1.018 -0.301; O -1.516 0.943 -0.736; H -3.042 0.272 0.475; H -3.076 2.005 0.115; H -3.542 0.829 -1.129"}}, {"species": "Zn(OMe)2", "name": "dimethoxozinc", "formula": "C2H6O2Zn", "spin": "singlet", "starts_relaxed": {"by the learned potential": 32, "by DFT, until clearly higher": 1}, "in_PBE0-D3(BJ)": {"bonds_to_the_centre": [{"ligand": "OMe", "count": 2, "distances_Å": {"Zn–O": 1.752}, "bond_order": 0.48, "relaxed_force_constant_N_per_m": 369, "ligand's_intrinsic_charge_e": -0.71}], "angles_degrees": {"O–Zn–O": [174]}, "centre's_charge_e": {"intrinsic": 1.42, "Bader": 1.23}, "dipole_moment_D": 1.25, "highest_filled_level_eV": -7.48, "orbital_gap_eV": 6.46, "zero_point_energy_kJ_per_mol": 217.2, "entropy_at_298_K_J_per_mol_K": 368, "strongest_harmonic_infrared_bands_[cm⁻¹,km/mol]": [[692, 70], [1131, 437], [2986, 219], [3038, 110], [3071, 78]], "atoms_Å": "Zn 0.000 0.000 0.000; C 2.428 -1.155 -0.774; O 1.271 -1.205 0.018; H 2.208 -1.199 -1.848; H 3.033 -0.258 -0.591; H 3.047 -2.024 -0.530; C -1.634 2.079 0.910; O -1.383 1.075 -0.038; H -1.775 1.681 1.922; H -0.839 2.833 0.953; H -2.558 2.592 0.627"}}], "notes_on_the_results": {"remarks": ["The dimer is bridged by 2 OMe."]}, "run_times": ["search over shapes, conformers and spins, with the learned potential OrbMol-v2, 2 runs (11 to 22 atoms): 26 to 302 s each on 4 vCPUs (AMD EPYC, Intel Xeon).", "PBE0-D3(BJ) relaxations and vibrations, in the DFT code (22 atoms): 621 s on 8 vCPUs (AMD EPYC).", "single points in four functionals, with PBE0's charges and bond orders, in the DFT code (22 atoms): 216 s on 8 vCPUs (AMD EPYC).", "PBE0-D3(BJ) relaxations and vibrations, in the DFT code (11 atoms): 90 s on 4 vCPUs (AMD EPYC).", "single points in four functionals, with PBE0's charges and bond orders, in the DFT code (11 atoms): 78 s on 4 vCPUs (AMD EPYC).", "CCSD(T) in a triple-zeta basis, and MP2 in a quadruple-zeta one, in the DFT code (22 atoms): 41 s on one H200.", "CCSD(T) in a triple-zeta basis, and MP2 in a quadruple-zeta one, in the DFT code (11 atoms): 43 s on 16 vCPUs (AMD EPYC)."]}